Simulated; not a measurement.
{"formula": "Co6Pt12Cu", "space_group": "R-3", "property": "relaxed structure and formation energy", "method": {"name": "r²SCAN", "program": "our DFT code", "known_error": "On magnetic metals in our tests, it missed measured formation enthalpies by 0.08 eV per atom and volumes by 2% on average. Its competing phases and elements may have used any of our builds. Put on one zero, their energies agreed within 0.13 meV per atom in nine of ten, but about one magnetic run in fifty ended in another state."}, "notes": ["A learned potential took the relaxation's first steps, and DFT finished it. No distortion of lower symmetry was looked for, except any that an order of spins or orbitals brings, so the crystal may be unstable against one.", "The values with spin–orbit coupling rest on a further run, with no atom moved and the spins started along c. All the others leave it out. In our tests on six compounds, our DFT code and VASP differed by 0.01 eV per atom on average in the coupling's effect on the formation energy.", "The hull is built from a list of measured and predicted phases of these elements, in the same method. Most of those were relaxed by a learned potential and then loosely by DFT, which in a few left the potential's cell as it was.", "In our tests the cohesive energies of 22 transition metals missed by 0.4 eV per atom on average, and a compound carries its elements' errors in proportion.", "The states at the Fermi level are averaged over about 0.1 eV.", "A label such as Pt1 counts that element's sites, in the structure's order.", "The formation energy is relative to ferromagnetic fcc Co (lower in r²SCAN than its usual form), fcc Pt and fcc Cu.", "Our list of phases has no other structure of this formula, so none was compared.", "r²SCAN puts the magnetic metals Cr, Fe and Co too low in energy beside many of their compounds, so one that has been made can seem unstable, most of all where that element is among its competing phases. In our tests, the formation energies of CoSb, Co₂P, Zr₂Co, HfCo₂, FeGe, FeSi and Cr₃Si lay about 0.1 to 0.2 eV per atom above measured ones, but those of Pt's alloys with Cr or Fe (CrPt₃, FePt, FePt₃ and Fe₃Pt) lay about as far below.", "r²SCAN can give a metal moments that are too large, or that the real one lacks, and can choose the wrong order."], "values": {"formation_energy_eV_per_atom": -0.103, "energy_above_hull_meV_per_atom": 53, "cohesive_energy_eV_per_atom": 5.39, "band_gap_eV": 0.0, "states_at_fermi_level_per_eV_per_atom": 0.77, "unenhanced_sommerfeld_coefficient_mJ_per_K2_per_mol_of_atoms": 1.82, "density_g_per_cm3": 17.22, "volume_Å3_per_atom": 14.0, "magnetic_order": "ferromagnetic", "kind_of_order_is_decided_in_this_method": true, "net_moment_μB_per_formula_unit": 16.51, "formation_energy_with_spin_orbit_eV_per_atom": -0.091, "band_gap_with_spin_orbit_eV": 0.0, "states_at_fermi_level_with_spin_orbit_per_eV_per_atom": 0.82, "dimensions_of_bonding": 3, "is_polar": false, "nearest_neighbours_Å": {"Co–Pt": 2.62, "Pt–Cu": 2.74}, "neighbours": {"Co": "9 Pt at 2.62 to 2.79 Å and 3 Co (2 at 2.66 and 1 at 2.73 Å) [cuboctahedron]", "Pt1": "4 Co at 2.62 to 2.79 Å, 7 Pt (1 at 2.67, 3 at 2.69 and 3 at 2.77 Å) and 1 Cu at 2.74 Å [cuboctahedron]", "Pt2": "5 Co at 2.66 to 2.73 Å, 6 Pt at 2.67 to 2.77 Å and 1 Cu at 2.74 Å [cuboctahedron]", "Cu": "12 Pt at 2.74 Å [cuboctahedron]"}, "shortest_distances_of_other_pairs_Å": {"Co–Cu": 3.86}, "lowest_mixture_of_other_formulas": [{"formula": "CoPt2", "space_group": "I4/mmm", "share_of_atoms": 0.789, "formation_energy_eV_per_atom": -0.152, "structure_is_from": "Alexandria"}, {"formula": "CoPt2Cu", "space_group": "P4/mmm", "share_of_atoms": 0.21, "formation_energy_eV_per_atom": -0.17, "structure_is_from": "Alexandria"}], "energy_above_that_mixture_meV_per_atom": 53}, "structure": {"cell": {"a": 11.791, "c": 6.626}, "sites": [["Co", "18f", 0.0343, 0.2838, 0.3327], ["Pt", "18f", 0.0124, 0.1413, 0.6638], ["Pt", "18f", 0.0663, 0.5587, 0.6702], ["Cu", "3a", 0, 0, 0]], "relaxed_in": "r²SCAN", "before_relaxation": {"source": "a calculated one from the Alexandria database", "space_group": "R-3", "cell": {"a": 11.86, "c": 6.669}, "sites": [["Co", "18f", 0.0354, 0.2841, 0.333], ["Pt", "18f", 0.0131, 0.1414, 0.6646], ["Pt", "18f", 0.0662, 0.5599, 0.671], ["Cu", "3a", 0, 0, 0]]}}, "run_times": {"relaxation_and_ground_state": ["The learned potential PET-OMat, first guess at the structure, which DFT may not use (19 atoms): 9 s on 4 vCPUs (AMD EPYC).", "Our DFT code, r²SCAN single point, 2 runs (19 atoms): 53 s (135 k-points, light settings) and 71 s (32 k-points, spin-polarised) on 4 vCPUs (Intel Xeon).", "Our DFT code, r²SCAN single point, 16 runs (spin-polarised): from 9 s (19 atoms, 135 k-points, light settings) to 17 min (76 atoms, 90 k-points) on 16 vCPUs, summing to 54 min.", "Our DFT code, r²SCAN relaxation, 3 runs (spin-polarised): from 21 s (19 atoms, 175 k-points, 4 steps) to 14 min (76 atoms, 48 k-points, 6 steps) on 16 vCPUs, summing to 23 min.", "Our DFT code, r²SCAN single point with band energies (19 atoms, 392 k-points, bands at 154 k-points, spin-polarised): 2.6 min on 16 vCPUs (Intel Xeon).", "Our DFT code, r²SCAN single point with density of states (19 atoms, 80 k-points, 640-point k-mesh for the density of states, spin-polarised): 48 s on 16 vCPUs (Intel Xeon).", "Our DFT code, r²SCAN+SOC single point with density of states (19 atoms, 80 k-points, 640-point k-mesh for the density of states): 75 s on 16 vCPUs (AMD EPYC).", "Together these used 22 vCPU-hours."]}}